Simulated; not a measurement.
{"formula": "LaYIn6", "space_group": "P-6m2", "property": "electric field gradients and quadrupole couplings", "method": {"name": "r²SCAN", "program": "dft", "known_error": "In our tests on 74 crystals, 83 quadrupole couplings of various elements lay typically 10% from the measured ones, and within 25% four times in five, though small ones can be far off."}, "notes": ["The gradients are for atoms at rest. Vzz is the tensor's principal value of largest size. A coupling is the size of eQVzz/h, for the isotope's tabulated quadrupole moment Q (Stone, IAEA, INDC(NDS)-0833, 2021). A site's number counts its element's sites in the structure's order.", "Spin–orbit coupling is left out, which can move the gradients at and beside In. In our tests it moved some heavy elements' by next to nothing, and Bi's in Bi₂Se₃ by over half."], "caution": "Some of these results are doubtful; see the notes after them.", "structure": {"cell": {"a": 6.856, "c": 5.095}, "sites": [["La", "1a", 0, 0, 0], ["Y", "1d", "1/3", "2/3", 0.5], ["In", "3j", 0.5084, 0.4916, 0], ["In", "3k", 0.8187, 0.1813, 0.5]], "relaxed_in": "r²SCAN", "starting_structure": "a calculated one from the Alexandria database"}, "values": {"sites": {"La": {"Vzz_1e21_V_per_m2": 1.69, "asymmetry": 0.0, "isotope": "139La", "quadrupole_coupling_size_MHz": 8.44, "highest_NQR_line_MHz": 1.81}, "Y": {"Vzz_1e21_V_per_m2": null}, "In1": {"Vzz_1e21_V_per_m2": 3.76, "asymmetry": 0.37, "Vzz_axis": "at right angles to c", "isotope": "115In", "quadrupole_coupling_size_MHz": 70.1, "highest_NQR_line_MHz": 11.6}, "In2": {"Vzz_1e21_V_per_m2": 1.07, "asymmetry": 0.35, "Vzz_axis": "along c", "isotope": "115In", "quadrupole_coupling_size_MHz": 20.1, "highest_NQR_line_MHz": 3.31}}}, "ground_state": {"method": "r²SCAN", "program": "dft", "energy_above_hull_meV_per_atom": 39, "magnetic_order": "none"}, "notes_on_the_results": {"notes": ["In 10²¹ V/m², Vzz comes out as −0.11 (asymmetry 0.00) at Y. That isn't given as a value, since it changes much with the k-points.", "At In2, a coarser mesh of k-points changes the gradient by 14%.", "By Löwdin's projections, In1's p orbital along the axis of Vzz holds 0.65 electrons, and the two across it 0.68 each on average; In2's p orbital along the axis of Vzz holds 0.64 electrons, and the two across it 0.68 each on average. These counts move charge from anions to cations, so they compare only between sites with like neighbours, and to about 0.03 electron. In our tests an imbalance of under 0.2 electron followed the gradient poorly.", "At La, a coarser mesh of k-points may change the gradient by up to a quarter, or by 0.04 × 10²¹ V/m² where it is small.", "The remaining notes are on the crystal's structure and ground state.", "Another structure of this formula, one from the Materials Project in space group P4/mmm, lies 35 meV per atom below the crystal."]}, "run_times": {"this_property": ["r²SCAN single point with electric field gradients (8 atoms, 2,304 k-points): 12 s on 16 vCPUs (AMD EPYC).", "r²SCAN single point with electric field gradients (8 atoms, 1,300 k-points): 50 s on 4 vCPUs (Intel Xeon).", "r²SCAN single point (8 atoms, 490 k-points): 39 s on 4 vCPUs (Intel Xeon).", "Together these used 9.1 vCPU-minutes."]}}